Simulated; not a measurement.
{"formula": "PtS2", "space_group": "R-3m", "property": "vacancy", "of": {"defect": "Pt vacancy", "charge": 0}, "method": {"name": "r²SCAN+rVV10 supercell, relaxed in a fixed cell", "program": "dft", "known_error": "In 25 pure metals the vacancy's energy was 0.3 eV from the measured one on average and up to 1.1 eV off, and five vacancies other than O's in compounds with a gap were 0.2 to 1.1 eV too low; no alloy or metallic compound was checked, and of magnetic compounds only two oxides, whose O vacancies were 0.3 and 0.9 eV too high."}, "notes": ["It is in a supercell of 75 atoms that repeats every 11.9 Å.", "In the compound the chemical potential of Pt is at most its element's, and wherever it is lower, the vacancy costs less by as much.", "Only the neutral defect was calculated, though in a crystal with a gap a charged one may cost less.", "The values leave out spin–orbit coupling.", "The remaining notes are on the crystal's structure and ground state.", "The gap in r²SCAN+rVV10 is typically 20 to 30% too narrow, by our tests."], "caution": "Some of these results are doubtful; see the notes after them.", "structure": {"cell": {"a": 3.523, "c": 18.561}, "sites": [["Pt", "3a", 0, 0, 0], ["S", "6c", 0, 0, 0.4005]], "relaxed_in": "r²SCAN+rVV10", "starting_structure": "a calculated one from the Alexandria database"}, "values": {"formation_energy_with_its_atom_put_in_its_element_eV": 4.14, "element_as": "fcc Pt (space group Fm-3m)", "change_of_net_moment_muB": 0.0}, "ground_state": {"method": "r²SCAN+rVV10", "program": "dft", "energy_above_hull_meV_per_atom": 38, "magnetic_order": "none"}, "notes_on_the_results": {"notes": ["With no atom moved, it would take 6.15 eV in a run without spin, and perhaps far less with spin.", "Relaxing moves the nearest atoms: 6 S by between 0.49 Å inwards and 0.52 Å outwards. The distances that shorten by 0.4 Å or more, to under 3.6 Å, are 2 S–S from 3.22 to 2.13 Å and 2 S–S from 3.69 to 3.27 Å.", "The crystal's gap in r²SCAN+rVV10 is 1.49 eV, and the vacancy leaves 2.0 electrons in it, about 0.4 eV above the valence band. Further filled levels lie up to about 0.2 eV above the valence band.", "A learned potential (PET-OMat) gave DFT its first guess. It also pushed the atoms around this vacancy to look for other minima, and the lowest that it reached in that way led DFT to a higher form. Five further starting structures for DFT had a new bond or two between the vacancy's anions, or one anion moved into the empty site. One of the first kind gave the lowest form. Also relaxed: the same site from a pushed guess, 0.01 eV higher (its largest move is S's 2.12 Å, its shortest new contact is S–S at 2.30 Å and its highest filled level lies about 0.4 eV above the valence band); the same site from a starting structure with bonded anions, 0.63 eV higher (its largest move is S's 0.68 Å, its shortest new contact is S–S at 2.15 Å and its highest filled level lies about 0.7 eV above the valence band); the same site from the undistorted crystal, 0.97 eV higher (its largest move is S's 0.08 Å and its highest filled level lies about 0.4 eV above the valence band).", "The remaining notes are on the crystal's structure and ground state.", "The crystal lies 38 meV per atom above another structure of this formula, a measured one (COD 1541044) in space group P-3m1."]}, "run_times": {"this_property": ["The learned potential PET-OMat, relaxations of a supercell with a vacancy (74 atoms, 1 defect position): 45 s on 16 vCPUs (AMD EPYC).", "r²SCAN+rVV10 relaxation in a fixed cell, 10 runs (4 k-points): from 29 s (74 atoms, 7 steps) to 1.8 min (74 atoms, 10 steps) on 16 vCPUs, summing to 8.4 min.", "r²SCAN+rVV10 single point, 21 runs (74 atoms): from 15 s (4 k-points, spin-polarised) to 88 s (3×3×3 k-mesh) on 16 vCPUs, summing to 16 min.", "r²SCAN+rVV10 single point, 2 runs (3 atoms): 6 s (100 k-points) and 8 s (675 k-points) on 4 vCPUs (Intel Xeon).", "Together these used 6.7 vCPU-hours.", "Its runs, timed or not, include those on the perfect crystal, but not any shared ones behind its element's energy."]}}